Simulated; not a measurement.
{"property": "core-level binding energies and their shifts (XPS)", "surface": "bare Pd(111)", "species": "pyridine (pyridine), adsorbed whole. 5 of its C are each bonded to 1 Pd of the surface; its N is bonded to 1 Pd of the surface.", "structure_from": "r²SCAN+rVV10 in our DFT code relaxed it, after a search with a learned potential. It's the lowest structure found in which the adsorbate stays whole, and its reactions, which may lead lower, weren't searched for. In that functional it lies at -2.28 eV from the clean slab and the free adsorbate.", "series": ["Core levels after adsorption of pyridine on the close-packed faces of bare metals, changing the metal"], "slab": "The slab was cut from the bulk crystal, with 4 atomic layers. The lowest 2 are held at the bulk's places. Here its cell has 64 Pd, 5 C, N and 5 H in all, on 1.05 nm², which makes 0.95 of the added species per nm².", "definition": "A binding energy is the energy that takes one electron out of that atom's core shell, with the other electrons relaxed and the nuclei held, as in the main line of an X-ray photoelectron spectrum (XPS). It counts from the Fermi level. For a shift from a gas, the clean face's work function is added. A shift is this line less the other, so that a positive one is a higher binding energy. Its initial-state part is the change in the depth of the shell's Kohn–Sham level without a hole, and its final-state part is the rest, which is negative where the hole is better screened. Satellites, multiplets and vibrations are left out.", "method": "Plane-wave PAW DFT in VASP 6.6.1, in r²SCAN, RPBE and PBEsol, all on that one structure, with a cutoff of 450 eV, real-space projectors, Gaussian smearing of 0.15 eV, a shifted 3×3 mesh, and the Coulomb kernel cut off across the vacuum. The PAW files are Pd, C, N_GW and H. Each energy is the difference of two self-consistent total energies, with and without the hole (ΔSCF). The hole is spherical and has no spin, and the rest of the core is frozen. The runs have no spin. The electron goes to the Fermi level. Our own classical correction, for a charge and its mirror image with the calculated dipole, takes out the repulsion of the hole's periodic images. Charges are Bader's, from critic2, and count the hole's own. They're only a rough guide to a shift, since a hole makes its atom's basin swell, and the border between two atoms of one element moves easily. So a species' gain of Bader electrons overstates what the hole draws from the slab, most of all where its atom is bonded to the surface. A bond here is a distance within about 0.4 Å of the sum of two covalent radii.", "scale": "The calculation gives only differences, so each functional is made to match one measured line of each element, which no shift depends on: N 1s at 405.52 eV in NH3 gas (as given by Jana and Herbert, 2023); C 1s at 290.84 eV in CH4 gas (as given by Wang and Chong, 2025); Pd 3d5/2 at 335.08 eV from the Fermi level in palladium (as given by NIST Technical Note 1289).", "known_errors": "Our lab check was on faces of metals, clean and with atoms or small molecules. r²SCAN missed 19 measured shifts of the substrate's own top atoms by 0.07 eV on average, or 20% of their mean size (RPBE by 0.06 eV and PBEsol by 0.06 eV), and by 0.1 at most, and had the right sign in 15 of the 15 of 0.2 eV or more. It missed 34 binding energies by 0.20 eV on average, or 0.05% (RPBE by 0.26 eV and PBEsol by 0.27 eV), and by 0.7 at most. In a change of those from one species or surface to another it missed by 0.29 eV, or 23% of the changes' mean size. That met our own marks. It had no case like this one, with such a species on this sort of substrate, so these values' errors may be larger. On the molecules by which we chose the PAW files, r²SCAN's shifts differed on average from those of all-electron PySCF, whose whole core relaxes, by 0.04 eV for N (1%; 8 molecules; 0.02 eV in the final-state part alone), 0.05 eV for C (1%; 10 molecules; 0.03 eV in the final-state part alone) and 0.12 eV for Pd (in a shift of only 0.0; 2 molecules; 0.01 eV in the final-state part alone). In tests on Al, Cu or Ru, a line moved by 0.02 eV on average and 0.07 at most with the holes twice as far apart, at the same coverage (6 holes, in PBEsol); by 0.01 eV on average and 0.02 at most with a finer k-mesh (6 holes, in PBEsol); by 0.04 eV on average and 0.14 at most with a cutoff of 600 eV and exact projectors (6 holes, in r²SCAN). At the top of a tall species the holes' distance moved one by 0.11 eV. No thicker slab of a metal was tested. No shift of a surface species from a free molecule was checked against measurements, and such a one also has the error of the face's vacuum level. The lines are for this coverage, and include the field of the species in the other cells. In three PBEsol tests outside metals, a quarter of the coverage moved a line by 0.14 to 0.37 eV, or 14 to 27% of the species' change to the vacuum level. A line also depends on its structure: bonds 0.02 Å shorter moved one molecule's Hf 4f by 0.22 eV.", "substrate": {"about": "Its own lines are of a hole in a supercell of 64 atoms of the bulk crystal, at the slab's calculated lattice. The scales' crystals have lattices of their own, so even a pure metal's line can differ a little from the one that sets its scale.", "binding_energy_eV": {"Pd 3d5/2": {"r²SCAN": 335.09, "RPBE": 335.09, "PBEsol": 335.09}}, "clean_face's_work_function_eV": {"r²SCAN": 5.28, "RPBE": 5.08, "PBEsol": 5.4}, "work_function_with_the_species_in_r²SCAN_eV": 4.46}, "lines": [{"line": "N 1s", "atom": "N1", "which_is": "N in pyridine, bonded to 2 C, and to Pd of the surface", "atoms_like_it_with_itself": 1, "bond_lengths_ang": {"C": [1.38, 1.38], "surface Pd": [2.14]}, "height_over_the_clean_face's_outermost_heavy_atom_ang": 2.1, "binding_energy_eV": {"r²SCAN": 397.87, "RPBE": 397.86, "PBEsol": 397.97}, "shifts": [{"from": "free pyridine's N bonded to 2 C", "eV": {"r²SCAN": -1.44, "RPBE": -1.55, "PBEsol": -1.32}, "initial-state_part_in_r²SCAN_eV": 1.92, "final-state_part_in_r²SCAN_eV": -3.36}], "in_r²SCAN": {"bader_charge_without_and_with_the_hole_e": [-1.17, -1.18], "species'_gain_of_bader_electrons_with_the_hole": 0.82, "correction_for_the_hole's_images_already_included_eV": -0.01}}, {"line": "C 1s", "atom": "C2", "which_is": "C in pyridine, bonded to H, N and C, and to Pd of the surface", "atoms_like_it_with_itself": 2, "bond_lengths_ang": {"H": [1.09], "N": [1.38], "C": [1.42], "surface Pd": [2.21]}, "height_over_the_clean_face's_outermost_heavy_atom_ang": 2.1, "binding_energy_eV": {"r²SCAN": 284.84, "RPBE": 284.8, "PBEsol": 284.87}, "shifts": [{"from": "free pyridine's C bonded to H, N and C", "eV": {"r²SCAN": -1.22, "RPBE": -1.33, "PBEsol": -1.13}, "initial-state_part_in_r²SCAN_eV": 1.78, "final-state_part_in_r²SCAN_eV": -3.0}], "in_r²SCAN": {"bader_charge_without_and_with_the_hole_e": [0.45, -0.76], "species'_gain_of_bader_electrons_with_the_hole": 0.82, "correction_for_the_hole's_images_already_included_eV": -0.01}}, {"line": "C 1s", "atom": "C3", "which_is": "C in pyridine, bonded to H and 2 C, and to Pd of the surface", "atoms_like_it_with_itself": 3, "bond_lengths_ang": {"H": [1.09], "C": [1.44, 1.44], "surface Pd": [2.19]}, "height_over_the_clean_face's_outermost_heavy_atom_ang": 2.1, "binding_energy_eV": {"r²SCAN": 284.22, "RPBE": 284.23, "PBEsol": 284.29}, "shifts": [{"from": "free pyridine's C bonded to H and 2 C (the one at 291.01 eV in r²SCAN, 1.39 and 1.39 Å from its heavy neighbours)", "eV": {"RPBE": -1.6, "PBEsol": -1.4}, "initial-state_part_in_r²SCAN_eV": 1.54, "final-state_part_in_r²SCAN_eV": -3.06}], "in_r²SCAN": {"bader_charge_without_and_with_the_hole_e": [-0.03, -1.18], "species'_gain_of_bader_electrons_with_the_hole": 0.85, "correction_for_the_hole's_images_already_included_eV": -0.01}}, {"line": "Pd 3d5/2", "atom": "Pd4", "which_is": "surface Pd bonded to 9 Pd, and to 2 C of the species", "atoms_like_it_with_itself": 2, "bond_lengths_ang": {"Pd": "2.70 to 2.95", "species C": [2.21, 2.21]}, "height_over_the_clean_face's_outermost_heavy_atom_ang": 0.1, "binding_energy_eV": {"r²SCAN": 335.73, "RPBE": 335.67, "PBEsol": 335.64}, "shifts": [{"from": "the substrate's own line", "eV": {"r²SCAN": 0.65, "RPBE": 0.58, "PBEsol": 0.56}, "initial-state_part_in_r²SCAN_eV": 0.31, "final-state_part_in_r²SCAN_eV": 0.34}], "in_r²SCAN": {"bader_charge_without_and_with_the_hole_e": [0.07, 0.24], "correction_for_the_hole's_images_already_included_eV": 0.0}}, {"line": "Pd 3d5/2", "atom": "Pd5", "which_is": "surface Pd bonded to 9 Pd, and to C of the species", "atoms_like_it_with_itself": 1, "bond_lengths_ang": {"Pd": "2.76 to 2.86", "species C": [2.19]}, "height_over_the_clean_face's_outermost_heavy_atom_ang": 0.2, "binding_energy_eV": {"r²SCAN": 335.42, "RPBE": 335.36, "PBEsol": 335.34}, "shifts": [{"from": "the substrate's own line", "eV": {"r²SCAN": 0.33, "RPBE": 0.28, "PBEsol": 0.25}, "initial-state_part_in_r²SCAN_eV": -0.09, "final-state_part_in_r²SCAN_eV": 0.42}], "in_r²SCAN": {"bader_charge_without_and_with_the_hole_e": [0.05, 0.24], "correction_for_the_hole's_images_already_included_eV": 0.0}}, {"line": "Pd 3d5/2", "atom": "Pd6", "which_is": "surface Pd bonded to 9 Pd, and to N of the species", "atoms_like_it_with_itself": 1, "bond_lengths_ang": {"Pd": "2.76 to 2.84", "species N": [2.14]}, "height_over_the_clean_face's_outermost_heavy_atom_ang": 0.1, "binding_energy_eV": {"r²SCAN": 335.27, "RPBE": 335.22, "PBEsol": 335.22}, "shifts": [{"from": "the substrate's own line", "eV": {"r²SCAN": 0.18, "RPBE": 0.14, "PBEsol": 0.13}, "initial-state_part_in_r²SCAN_eV": -0.01, "final-state_part_in_r²SCAN_eV": 0.19}], "in_r²SCAN": {"bader_charge_without_and_with_the_hole_e": [0.14, 0.29], "correction_for_the_hole's_images_already_included_eV": 0.0}}], "agreement_of_the_functionals": {"shifts_whose_sign_they_agree_on": 6, "shifts_whose_sign_they_disagree_on": 0, "their_mean_span": "0.14 eV, or 16% of the shifts' mean size"}, "clean_face's_top_atoms'_binding_energies_in_r²SCAN_eV": ["Pd bonded to 9 Pd, 0.0 Å deep: 334.83", "Pd bonded to 12 Pd, 2.2 Å deep: 335.02"], "structure": {"about": "In Å, with z along the outward normal. The atoms with lines are numbered, and the rest of the species and the slab's nearest atoms follow.", "cell_ang": [[11.004, 0.0, 0.0], [-5.502, 9.529, 0.0], [0.0, 0.0, 20.0]], "atoms": ["N1 0.00 0.00 0.00", "C2 1.22 -0.64 0.03", "C3 2.52 1.47 0.06", "Pd4 2.05 -0.52 -2.02", "Pd5 3.33 1.92 -1.92", "Pd6 -0.77 -0.45 -1.94", "C 2.47 0.03 0.08", "C 0.04 1.38 0.03", "C 1.24 2.14 0.08", "H 3.37 1.97 0.53", "H 3.35 -0.52 0.40", "H 1.17 -1.70 0.27", "H -0.91 1.85 0.26", "H 1.19 3.18 0.39", "Pd 0.57 2.03 -2.02", "Pd -2.20 1.95 -2.09", "Pd 3.38 -2.87 -2.08", "Pd 0.60 -2.89 -2.10", "Pd 4.78 -0.46 -2.08", "Pd 1.97 -2.03 -4.32", "Pd 3.34 0.34 -4.30", "Pd -2.15 -2.84 -2.08", "Pd -3.53 -0.45 -2.07", "Pd 4.72 4.30 -2.07", "Pd 6.09 1.93 -2.06", "Pd 1.99 4.37 -2.08", "Pd -0.78 -2.01 -4.30", "Pd 0.60 0.35 -4.29", "Pd -2.13 0.33 -4.29", "Pd 4.69 2.70 -4.29", "Pd 1.97 2.72 -4.30", "Pd 4.70 -5.18 -2.08"]}, "run_times": ["the ground state of a slab in VASP, in PBEsol and then RPBE and then r²SCAN (75 atoms): 1,440 s on 16 vCPUs (Intel Xeon).", "a core hole of a slab in VASP, in PBEsol and then RPBE and then r²SCAN, 6 runs (75 atoms): 1,706 to 3,811 s each on 16 vCPUs (AMD EPYC, Intel Xeon)."]}